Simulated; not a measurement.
{"formula": "La2MgCrO6", "space_group": "P-1", "property": "magnetocrystalline anisotropy and orbital moments", "method": {"name": "r²SCAN with spin–orbit coupling, in the projected form, by second variation", "program": "dft", "known_error": "Our tests hardly cover such a crystal, and so don't give its error. r²SCAN has no unique form for spins that can tilt. On 60 random magnets with small cells, in the DFT code but with older PAW data and coarser k-meshes, the spin–orbit part in its multicollinear form, which we trust less, differed from the projected form's by a median of 21%, and had the other sign for 6. In the projected form, second variation came within 10% of self-consistent runs for 56 of the 58 of those that had both."}, "notes": ["An element's sites are numbered as they come in the structure.", "The remaining notes are on the crystal's structure and ground state.", "r²SCAN+U can choose the wrong magnetic order, or give one to a crystal that really has none.", "With a U, an order of the d orbitals can distort a crystal far more than it really does."], "caution": "Some of these results are doubtful; see the notes after them.", "values": {"anisotropy_constant_MJ_per_m3": 0.013, "anisotropy_energy_meV_per_magnetic_atom": 0.0096, "easy_axis": "[0.40 1 −0.19]", "hard_axis": "[−0.61 −0.34 1]", "direction_is_clear_of_the_known_error": false, "orbital_moments_μB": {"spins along [0.40 1 −0.19]": {"Cr": -0.032}, "spins along [1 −0.54 0.36]": {"Cr": -0.031}}}, "structure": {"cell": {"a": 5.44, "b": 5.469, "c": 5.502, "alpha": 60.39, "beta": 60.67, "gamma": 89.81}, "sites": [["La", "2i", 0.2437, 0.743, 0.5056], ["Mg", "1a", 0, 0, 0], ["Cr", "1e", 0.5, 0.5, 0], ["O", "2i", 0.2147, 0.2995, 0.0047], ["O", "2i", 0.2215, 0.2982, 0.4896], ["O", "2i", 0.334, 0.8133, 0.9313]], "relaxed_in": "r²SCAN+U (U = 1 eV on Cr)", "starting_structure": "a calculated one from the Materials Project"}, "ground_state": {"method": "r²SCAN+U", "program": "dft", "energy_above_hull_meV_per_atom": 0, "magnetic_order": "antiferromagnetic"}, "notes_on_the_results": {"notes": ["In the calculated order, spins are parallel out to 5.47 Å, and opposed in all of the Cr–Cr pairs at 5.50 Å and in all at 5.52 Å. The real crystal's pattern can be another.", "These values may be far off, even in sign, since it is an insulator whose Cr has 2 of one spin's d orbitals, and none of the other's, over 80% full.", "Spin–orbit coupling is added to the collinear state by second variation. In r²SCAN the spin moments within atomic spheres are Cr ±1.61, O2 ±0.03 μB. This calculation leaves out the U, so its moments and gap differ from the ground state's. Without spin–orbit coupling, and on a rough k-mesh, the gap is about 0.6 eV.", "The easiest direction comes out as [0.40 1 −0.19]. Spins along [1 −0.54 0.36] cost 0.0096 meV per magnetic atom more, and along [−0.61 −0.34 1], the hardest, 0.1816. The barrier between the first two is K = 0.0130 MJ/m³. K is less than semilocal functionals usually miss by in an insulator, so which direction is easier isn't settled.", "In meV per magnetic atom, the energy along [1 −0.54 0.36] less that along [0.40 1 −0.19] is made of +0.0094 from spin–orbit coupling in second variation and +0.0001 from the dipolar fields between the atoms (without a sample's shape). Half the change in each element's spin–orbit energy is La +0.0031, Mg +0.0000, Cr +0.0057, O +0.0007. That splits what two elements cause together equally between them, and would add up to the first part if second order were exact.", "Orbital moments are means over a site's atoms, projected on orthogonalised (Löwdin) atomic orbitals, in second variation, and positive where parallel to the atom's spin.", "The dipolar part is summed over the spin density of the run without spin–orbit coupling. It leaves out each atom's field on itself, taking an atom to be all the points that lie nearest to it. With touching spheres as the atoms, it would be +0.0000 meV per magnetic atom, in place of +0.0001.", "In its projected form, r²SCAN sees the spin density only along the direction that is being tested, so a tilt of the spins away from that direction has no exchange field.", "The finest k-mesh has 512 points, with a smearing of 0.05 eV. The directions are compared by their free energies at that smearing. The PAW data and the cutoff, of 594 eV, are the defaults of the DFT code.", "The anisotropy is for 0 K, and includes the dipolar energy. We haven't tested the orbital moments against measurements. The anisotropy belongs to the distorted crystal, and can be quite different in space group R-3, with which the relaxation began.", "The remaining notes are on the crystal's structure and ground state.", "The crystal's relaxation began in space group R-3 with 10 atoms in the primitive cell, and didn't keep that symmetry.", "In our tests on oxides of tetravalent or pentavalent Cr, so narrow a gap in r²SCAN with a U was typically a quarter of HSE06's. So it may be several times too narrow, though the only one that we could set against measurement was too wide."]}, "run_times": {"this_property": ["r²SCAN single point (20 atoms, 64 k-points, spin-polarised): 35 s on 8 vCPUs (Intel Xeon).", "NumPy and SciPy, dipolar sum over the spin density: 8 s on 8 vCPUs (Intel Xeon).", "r²SCAN single point with force-theorem magnetic anisotropy, continued from the converged state, 2 runs (20 atoms, 64 k-points, spin-polarised): 75 s and 6.7 min (512-point k-mesh for the non-self-consistent bands) on 8 vCPUs (Intel Xeon).", "Together these used 69 vCPU-minutes."]}}